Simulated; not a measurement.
{"material": "HfO2 with Er on 6.25% of the cation sites and compensating vacancies on 1.56% of the O sites, as a (111) film at 0% biaxial strain", "wanted": "its permittivity, stiffness and piezoelectric constants", "series": ["HfO2 with 2 X on cation sites and 1 anion vacancy, in a cell of 32 formula units, as a (111) film at 0% strain: the element X changes", "Fluorite oxides with 2 Er on cation sites and 1 anion vacancy, in a cell of 32 formula units, as a (111) film at 0% strain: the host changes", "HfO2 with 2 Er on cation sites and 1 anion vacancy, in a cell of 32 formula units, as a (111) film: the strain changes"], "method": "Plane-wave PAW DFT in our DFT code, at 0 K, in a neutral periodic cell of 32 formula units, Hf30Er2O63, with a smooth cutoff centred at 570 eV (510 in HSE06). Structures were searched with the learned potential PET-MAD, and relaxed on the forces of r²SCAN+rVV10. The cations are in one fixed quasi-random arrangement. Vacancies and guest anions are on the lowest sites that a search of each stress-free phase found. The search for the tetragonal phase leans against forms in which Hf and Zr lose their eighth bond, so such a form can lie lower. The film is a bulk cell with no surfaces, whose plane is held at this strain from the same composition's stress-free polar phase (positive is tensile). It can stretch and shear out of that plane. The other phases are clamped to that plane, each in the lowest of the orientations that fit it best. One that wasn't found may last in an orientation that fits less well. The 4f shell of Er is held in the core. Values in r²SCAN, PBEsol and LDA are each relaxed again in that functional, on its own lattice. Gaps are between the last filled and the first empty level on four k-points that include Γ, after a search for lower electronic states, and HSE06's are on the r²SCAN+rVV10 structures. Optical permittivities and Born charges are by perturbation theory, on k-points that our DFT code refines. The ions' harmonic response, the stiffness and the Berry phases are by finite differences on the k-point (¼, ¼, ¼).", "definitions": "Permittivities are relative and at fixed strain, stiffnesses are at fixed field, and piezoelectric constants are the proper ones. All are those of one domain, with no part from moving walls, hopping defects or a change of phase. Axes 1, 2 and 3 are x, y and z, which lie along or near each cell's a, b and c. In the polar phase a is the long axis, and c points along the polarisation as counted from the fluorite structure. The tetragonal phase has a cell like the fluorite's, and its fourfold axis is that of its largest shift, which is usually a. d33f is along the normal of the film, with the plane across it clamped. A mean is a third of the trace. Stiffnesses are the slopes of the stress in the strained state, and C13 is that of σ3. The effective polar frequency is that at which one vibration with all the Born charges' strength would give the ions' part of the permittivity. The shifts are means along axis 3, for a field or a strain along it, and linearity is tested only there. Coordinations are Hoppe's effective ones.", "known_errors": ["Mean errors of r²SCAN+rVV10 against measurements at room temperature, with marks that were set beforehand: monoclinic and polar fluorites' static permittivity, 17% on 4 values (mark 25%); bulk yttria-stabilised zirconia's static permittivity, 21% on 4 values (mark 20%) and 44% on 1 change with doping, which misses; doped tetragonal and cubic films' static permittivity, 41% on 6 values (mark 25%), which misses; yttria-stabilised zirconia's optical permittivity, 9% on 1 value (mark 10%).", "For HfO2 and its alloys alone, the sizes were off by these amounts: static permittivity −31 to +145% (8 values).", "For ZrO2 and its alloys alone, the sizes were off by these amounts: static permittivity −11 to +27% (6 values); optical permittivity +9% (1 value).", "Laboratories differ by up to about half on these permittivities. Stiffnesses, piezoelectric constants, strained films and uncompensated vacancies weren't checked against measurements.", "Against denser k-meshes, in one or two doped cells, the semilocal permittivities, stiffnesses and e33 moved by 0.2% at most, and the shears' e by under 2%, but the one k-point splits tetragonal HfO2's two equal principal values by up to 6%.", "In 16 polar cells VASP, along our DFT code's patterns of shifts, differed on average by 2.9% in the ions' part of ε33, 3.7% in e33 and 0.6% in C33.", "In 3 doped hafnias, the standard deviation between two or three quasi-random arrangements was 0 to 2% in the monoclinic phase's mean static permittivity, 1 to 5% in the polar one's, 18 to 39% in the tetragonal one's and 7 to 43% in e33.", "In 5 doped zirconias, the standard deviation between two or three quasi-random arrangements was 0 to 1% in the monoclinic phase's mean static permittivity, 1 to 10% in the polar one's, 2 to 7% in the tetragonal one's and 3 to 32% in e33."], "doubts": ["Some of these results are doubtful; see the notes after them."], "phases": {"polar orthorhombic (Pca2₁)": {"mean_static_permittivity": {"r²SCAN+rVV10": 20.9, "r²SCAN": 21.6, "PBEsol": 22.3, "LDA": 21.1}, "static_permittivity_normal_to_the_film": {"r²SCAN+rVV10": 20.7, "r²SCAN": 21.4, "PBEsol": 22.1, "LDA": 21.0}, "static_permittivity_11_22_33": {"r²SCAN+rVV10": [18.6, 22.3, 22.0], "r²SCAN": [19.1, 23.2, 22.7], "PBEsol": [19.8, 24.1, 22.9], "LDA": [18.8, 22.9, 21.7]}, "mean_optical_permittivity": {"r²SCAN+rVV10": 4.67, "r²SCAN": 4.65, "PBEsol": 5.07, "LDA": 5.09}, "e33_C_per_m2": {"r²SCAN+rVV10": -1.27, "r²SCAN": -1.14, "PBEsol": -1.19, "LDA": -1.32}, "e31_C_per_m2": {"r²SCAN+rVV10": -1.32, "r²SCAN": -1.57, "PBEsol": -1.29, "LDA": -1.01}, "e32_C_per_m2": {"r²SCAN+rVV10": -1.36, "r²SCAN": -1.35, "PBEsol": -1.3, "LDA": -1.28}, "e15_C_per_m2": {"r²SCAN+rVV10": -0.18, "r²SCAN": -0.24, "PBEsol": -0.18, "LDA": -0.1}, "e24_C_per_m2": {"r²SCAN+rVV10": 0.62, "r²SCAN": 0.6, "PBEsol": 0.66, "LDA": 0.7}, "d33f_pm_per_V": {"r²SCAN+rVV10": -1.72, "r²SCAN": -1.86, "PBEsol": -1.62, "LDA": -1.32}, "C11_C22_C33_GPa": {"r²SCAN+rVV10": [391, 399, 395], "r²SCAN": [369, 398, 397], "PBEsol": [373, 382, 379], "LDA": [409, 401, 394]}, "C23_C13_C12_GPa": {"r²SCAN+rVV10": [131, 119, 155], "r²SCAN": [130, 111, 144], "PBEsol": [128, 118, 149], "LDA": [138, 134, 168]}, "C44_C55_C66_GPa": {"r²SCAN+rVV10": [92, 87, 126], "r²SCAN": [90, 81, 121], "PBEsol": [85, 81, 118], "LDA": [89, 89, 128]}, "gap_eV": {"r²SCAN+rVV10": 3.81, "r²SCAN": 3.9, "PBEsol": 3.41, "LDA": 3.37, "HSE06": 4.93}, "lattice_constants_A": {"r²SCAN+rVV10": [5.239, 5.033, 5.077], "r²SCAN": [5.255, 5.046, 5.093], "PBEsol": [5.235, 5.033, 5.076], "LDA": [5.188, 4.992, 5.031]}, "what_explains_them_in_r²SCAN+rVV10": {"volume_per_cation_site_A3": 33.47, "density_g_per_cm3": 10.383, "by_element": {"Er": {"coordination": 6.4, "bond_A": 2.245, "bader_charge_e": 2.2, "mean_born_charge_e": 3.91, "shift_against_O_pm_per_MV_per_cm": 0.9, "shift_against_O_pm_per_percent_of_strain": -1.59}, "Hf": {"coordination": 6.7, "bond_A": 2.129, "bader_charge_e": 2.73, "mean_born_charge_e": 5.17, "shift_against_O_pm_per_MV_per_cm": 0.71, "shift_against_O_pm_per_percent_of_strain": -0.94}, "O": {"coordination": 3.4, "bond_A": 2.133, "bader_charge_e": -1.37, "mean_born_charge_e": -2.59}}, "mean_stress_in_the_plane_GPa": 0.2, "anions'_mean_polar_shift_A": 0.273, "vacancies'_and_guest_anions'_sites": [{"what": "anion vacancy", "bonded_sites": ["Er", "Hf", "Hf"], "nearest_dopant_A": 2.0}], "effective_polar_frequency_per_cm": 305, "ions'_part_of_the_permittivity_33": {"linear": 17.3, "between fields of ±1 MV/cm": 17.3}, "with_the_ions_clamped": {"e33_C_per_m2": 0.58, "C33_GPa": 444}, "ions'_part_of_e33_C_per_m2": {"linear": -1.85, "between strains of ±0.5%": -1.86}}}, "tetragonal (P4₂/nmc)": {"orientation": "It has its fourfold axis at about 55° to the film's normal.", "mean_static_permittivity": {"r²SCAN+rVV10": 32.5, "r²SCAN": 36.1, "PBEsol": 34.6, "LDA": 30.9}, "static_permittivity_normal_to_the_film": {"r²SCAN+rVV10": 29.1, "r²SCAN": 31.2, "PBEsol": 31.1, "LDA": 28.9}, "static_permittivity's_principal_values": {"r²SCAN+rVV10": [20.6, 32.5, 44.4], "r²SCAN": [21.2, 34.7, 52.6], "PBEsol": [22.0, 34.7, 47.2], "LDA": [21.5, 32.0, 39.2]}, "mean_optical_permittivity": {"r²SCAN+rVV10": 4.7, "r²SCAN": 4.67, "PBEsol": 5.1, "LDA": 5.13}, "gap_eV": {"r²SCAN+rVV10": 4.97, "r²SCAN": 4.99, "PBEsol": 4.4, "LDA": 4.34, "HSE06": 6.15}, "lattice_constants_A": {"r²SCAN+rVV10": [5.088, 5.076, 5.158], "r²SCAN": [5.1, 5.087, 5.182], "PBEsol": [5.085, 5.075, 5.154], "LDA": [5.043, 5.034, 5.098]}, "share_of_Hf_and_Zr_with_eight_bonds_of_those_that_vacancies_allow": {"r²SCAN+rVV10": 0.53, "r²SCAN": 0.5, "PBEsol": 0.53, "LDA": 0.53}, "what_explains_them_in_r²SCAN+rVV10": {"angles_deg": [88.5, 90.8, 91.3], "volume_per_cation_site_A3": 33.28, "density_g_per_cm3": 10.442, "by_element": {"Er": {"coordination": 7.5, "bond_A": 2.304, "bader_charge_e": 2.23, "mean_born_charge_e": 3.96, "shift_against_O_pm_per_MV_per_cm": 0.61}, "Hf": {"coordination": 6.7, "bond_A": 2.136, "bader_charge_e": 2.73, "mean_born_charge_e": 5.21, "shift_against_O_pm_per_MV_per_cm": 0.63}, "O": {"coordination": 3.4, "bond_A": 2.145, "bader_charge_e": -1.37, "mean_born_charge_e": -2.61}}, "mean_stress_in_the_plane_GPa": 0.5, "anions'_mean_tetragonal_shift_along_a_b_c_A": [0.01, 0.05, 0.24], "vacancies'_and_guest_anions'_sites": [{"what": "anion vacancy", "bonded_sites": ["Hf", "Hf", "Hf", "Hf"], "nearest_dopant_A": 4.1}], "effective_polar_frequency_per_cm": 234, "ions'_part_of_the_permittivity_33": {"linear": 16.0, "between fields of ±1 MV/cm": 16.0}}}, "monoclinic (P2₁/c)": {"orientation": "It has its long axis (when stress-free) at about 55° to the film's normal, its twofold axis at about 55° to the film's normal and the normal within its acute angle.", "mean_static_permittivity": {"r²SCAN+rVV10": 23.7, "r²SCAN": 24.4, "PBEsol": 24.0, "LDA": 22.9}, "static_permittivity_normal_to_the_film": {"r²SCAN+rVV10": 21.5, "r²SCAN": 21.9, "PBEsol": 22.0, "LDA": 21.2}, "static_permittivity's_principal_values": {"r²SCAN+rVV10": [15.7, 22.1, 33.4], "r²SCAN": [15.9, 22.7, 34.6], "PBEsol": [16.5, 22.7, 32.9], "LDA": [16.3, 21.7, 30.5]}, "mean_optical_permittivity": {"r²SCAN+rVV10": 4.51, "r²SCAN": 4.48, "PBEsol": 4.88, "LDA": 4.92}, "gap_eV": {"r²SCAN+rVV10": 4.39, "r²SCAN": 4.45, "PBEsol": 3.94, "LDA": 3.9, "HSE06": 5.51}, "lattice_constants_A": {"r²SCAN+rVV10": [5.073, 5.174, 5.377], "r²SCAN": [5.083, 5.19, 5.404], "PBEsol": [5.073, 5.175, 5.38], "LDA": [5.033, 5.129, 5.315]}, "what_explains_them_in_r²SCAN+rVV10": {"angles_deg": [85.2, 88.5, 90.3], "volume_per_cation_site_A3": 35.15, "density_g_per_cm3": 9.887, "by_element": {"Er": {"coordination": 6.5, "bond_A": 2.273, "bader_charge_e": 2.22, "mean_born_charge_e": 3.88, "shift_against_O_pm_per_MV_per_cm": 0.52}, "Hf": {"coordination": 6.2, "bond_A": 2.114, "bader_charge_e": 2.73, "mean_born_charge_e": 5.16, "shift_against_O_pm_per_MV_per_cm": 0.52}, "O": {"coordination": 3.2, "bond_A": 2.124, "bader_charge_e": -1.37, "mean_born_charge_e": -2.58}}, "mean_stress_in_the_plane_GPa": 3.3, "vacancies'_and_guest_anions'_sites": [{"what": "anion vacancy", "bonded_sites": ["Hf", "Hf", "Hf"], "nearest_dopant_A": 3.6}], "effective_polar_frequency_per_cm": 277, "ions'_part_of_the_permittivity_33": {"linear": 12.7, "between fields of ±1 MV/cm": 12.7}}}}, "r²SCAN+rVV10_structure_of_the_polar_phase": {"cell_A": [[10.478, 0.003, 0.013], [-0.009, 10.066, 0.013], [-0.009, 0.003, 10.154]], "fractional_positions": {"Er": "0.9875 0.9950 0.9977; 0.7667 0.4849 0.7430", "Hf": "0.9842 0.9908 0.5016; 0.0176 0.7560 0.7499; 0.0188 0.7584 0.2497; 0.9838 0.4907 0.9996; 0.9844 0.4907 0.4971; 0.0161 0.2580 0.7504; 0.0175 0.2605 0.2503; 0.7661 0.9873 0.7468; 0.7683 0.9949 0.2542; 0.7402 0.7685 0.0183; 0.7353 0.7595 0.4978; 0.7666 0.4913 0.2501; 0.7340 0.2579 0.0016; 0.7338 0.2555 0.4977; 0.4835 0.9918 0.9974; 0.4825 0.9939 0.4968; 0.4985 0.7643 0.7413; 0.5148 0.7589 0.2488; 0.4859 0.4901 0.0034; 0.4864 0.4878 0.5033; 0.5162 0.2558 0.7511; 0.5161 0.2589 0.2498; 0.2605 0.9928 0.7499; 0.2662 0.9918 0.2483; 0.2340 0.7569 0.9997; 0.2319 0.7578 0.4981; 0.2680 0.4882 0.7507; 0.2682 0.4915 0.2522; 0.2329 0.2617 0.0038; 0.2334 0.2578 0.4999", "O": "0.8575 0.8464 0.8727; 0.8827 0.8510 0.6252; 0.8688 0.8557 0.3776; 0.8786 0.8515 0.1335; 0.9321 0.5939 0.8239; 0.8223 0.5915 0.5556; 0.9364 0.5876 0.3132; 0.8125 0.5883 0.0626; 0.8735 0.3439 0.8782; 0.8850 0.3508 0.6212; 0.8661 0.3555 0.3744; 0.8833 0.3590 0.1269; 0.9309 0.0855 0.8007; 0.8120 0.0831 0.5637; 0.9347 0.0915 0.3218; 0.8111 0.0943 0.0787; 0.6154 0.8613 0.8743; 0.6281 0.8913 0.6251; 0.6153 0.8928 0.3756; 0.6320 0.9014 0.1271; 0.5817 0.6473 0.5933; 0.6844 0.6625 0.3182; 0.5719 0.6590 0.0701; 0.6147 0.3906 0.8772; 0.6280 0.3823 0.6196; 0.6178 0.3963 0.3736; 0.6334 0.3937 0.1262; 0.6791 0.1493 0.8263; 0.5663 0.1547 0.5717; 0.6807 0.1603 0.3213; 0.5620 0.1613 0.0695; 0.3623 0.8566 0.8720; 0.3783 0.8577 0.6197; 0.3654 0.8548 0.3718; 0.3869 0.8556 0.1212; 0.4469 0.5910 0.8246; 0.3254 0.5953 0.5762; 0.4358 0.5921 0.3259; 0.3206 0.5914 0.0736; 0.3678 0.3555 0.8757; 0.3832 0.3541 0.6261; 0.3689 0.3561 0.3773; 0.3824 0.3553 0.1273; 0.4336 0.0845 0.8167; 0.3154 0.0905 0.5699; 0.4337 0.0902 0.3194; 0.3173 0.0883 0.0671; 0.1202 0.8864 0.8689; 0.1323 0.8944 0.6221; 0.1166 0.8950 0.3749; 0.1399 0.8882 0.1281; 0.1877 0.6552 0.8198; 0.0702 0.6573 0.5705; 0.1841 0.6583 0.3222; 0.0656 0.6613 0.0682; 0.1191 0.3953 0.8759; 0.1353 0.3949 0.6263; 0.1189 0.3945 0.3756; 0.1348 0.4026 0.1268; 0.1806 0.1578 0.8255; 0.0671 0.1605 0.5685; 0.1856 0.1606 0.3201; 0.0710 0.1718 0.0764"}}, "notes_on_the_results": {"doubts": ["In every method the tetragonal cell has distorted with the cell's own period, and only 50 to 53% of the Hf and Zr that could have eight bonds keep them. That can halve its permittivity.", "In every method the monoclinic cell lies 29 to 34% of the way from the pure phase to the tetragonal phase, so its permittivity can be far from an undistorted one's."]}, "run_times": ["one phase's search with PET-MAD, and its r²SCAN+rVV10 relaxations in our DFT code, 6 runs (95 atoms): 792 to 3,794 s each on 4 vCPUs (AMD EPYC).", "one phase's r²SCAN+rVV10 relaxations in our DFT code as a clamped film, with starts and steps from PET-MAD, 3 runs (95 atoms): 195 to 577 s each on 8 vCPUs (AMD EPYC, Intel Xeon).", "r²SCAN+rVV10 relaxations and responses to fields and strains, for 3 phases, in our DFT code (95 atoms): 4,349 s on 16 vCPUs (Intel Xeon).", "the phases relaxed again in r²SCAN, in our DFT code, with steps from PET-MAD (95 atoms): 198 s on 8 vCPUs (Intel Xeon).", "r²SCAN relaxations and responses to fields and strains, for 3 phases, in our DFT code (95 atoms): 2,422 s on 16 vCPUs (AMD EPYC).", "the phases relaxed again in PBEsol, in our DFT code, with steps from PET-MAD (95 atoms): 195 s on 8 vCPUs (Intel Xeon).", "PBEsol relaxations and responses to fields and strains, for 3 phases, in our DFT code (95 atoms): 2,249 s on 16 vCPUs (AMD EPYC).", "the phases relaxed again in LDA, in our DFT code, with steps from PET-MAD (95 atoms): 203 s on 8 vCPUs (Intel Xeon).", "LDA relaxations and responses to fields and strains, for 3 phases, in our DFT code (95 atoms): 1,308 s on 16 vCPUs (Intel Xeon).", "HSE06 single points in our DFT code, with a search for lower electronic states (95 atoms): 32 s on one H100."]}